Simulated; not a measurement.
{"formula": "BaSrPdIn", "space_group": "R3m", "property": "plasma frequency and Fermi velocity", "method": {"name": "r²SCAN+rVV10", "program": "The DFT code and BoltzTraP2 26.3.1", "known_error": "In our tests on 28 metals, its plasma frequencies missed the measured ones by 13% in the median and were mostly too high, most of all in the magnets Fe and FeSn, at 1.7 and 2.6 times the measured."}, "notes": ["BoltzTraP2 interpolated the bands from 144 irreducible k-points. The sums over the Fermi surface are at 300 K, without spin–orbit coupling. The plasma frequency is Drude's, unscreened. All electrons are taken to have one mean free path λ, which isn't calculated. Correlations that make electrons heavier are left out.", "These are the figures of the magnetic order that is given, and can change much with that order.", "The remaining notes are on the crystal's structure and ground state.", "r²SCAN+rVV10 can give a metal moments that are too large, or that the real one lacks, and can choose the wrong order."], "caution": "The crystal's structure or ground state is in some doubt; see the notes after the results.", "values": {"plasma_frequency_eV": 3.3, "rms_fermi_velocity_1e5_m_per_s": 4.41, "resistivity_times_mean_free_path_1e-16_ohm_m2": 22.1, "lowest_plasma_frequency_eV": 2.77, "highest_plasma_frequency_eV": 3.53, "resistivity_times_mean_free_path_along_best_axis_1e-16_ohm_m2": 19.4, "resistivity_times_mean_free_path_along_worst_axis_1e-16_ohm_m2": 30.2, "spin_polarisation_of_current_percent": -15}, "structure": {"cell": {"a": 4.707, "c": 24.233}, "sites": [["Ba", "3a", 0, 0, 0], ["Sr", "3a", 0, 0, 0.1722], ["Pd", "3a", 0, 0, 0.4225], ["In", "3a", 0, 0, 0.758]], "relaxed_in": "r²SCAN+rVV10", "starting_structure": "a calculated one from the Alexandria database"}, "ground_state": {"method": "r²SCAN+rVV10", "program": "dft", "energy_above_hull_meV_per_atom": 113, "magnetic_order": "ferromagnetic", "kind_of_order_is_decided_in_this_method": false}, "notes_on_the_results": {"notes": ["The plasma frequency is 3.53 eV in the ab plane and 2.77 along c, with a root mean square of 3.30.", "The resistivity times λ is 19.4 × 10⁻¹⁶ Ω m² in the ab plane and 30.2 along c, with a harmonic mean of 22.1.", "The mean plasma frequency is 2.15 eV for the majority spin and 2.50 eV for the minority spin, which add in squares. In these sums the two spins have 0.28 and 0.55 states per eV and atom, with root-mean-square velocities of 5.00 and 4.08 × 10⁵ m/s. With one relaxation time, the current's spin polarisation is 15%, in favour of the minority spin.", "The remaining notes are on the crystal's structure and ground state.", "The magnetic order is undecided, since no order with opposed spins was tried."]}, "run_times": {"this_property": ["r²SCAN+rVV10 single point with band energies, 3 runs (4 atoms, 1,372 k-points, spin-polarised): from 26 s (bands at 144 k-points) to 35 s (bands at 320 k-points) on 16 vCPUs, summing to 96 s.", "BoltzTraP2, band interpolation and Boltzmann transport, 2 runs (4 atoms, 6 bands): 8 s (144 irreducible k-points) and 9 s (58 irreducible k-points) on 4 vCPUs (AMD EPYC).", "Together these used 27 vCPU-minutes."]}}